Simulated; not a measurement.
{"molecule": "SnMe3(iPr)", "what": "The cross section and rate for the ionisation of isopropyltrimethyltin by electrons, with its polarisability, in the gas", "formula": "C6H16Sn", "ligands": {"Me": "methyl", "iPr": "isopropyl"}, "about": "Each species is calculated as one molecule in vacuum, in its lowest form found. Molecules are chosen to fill series, and some have never been made.", "series": ["The ions of MMe3(iPr), in the gas", "The ions of Sn(iPr)X3, in the gas", "The ions of SnMe3X, in the gas", "The ions of SnMeₙ(iPr), in the gas"], "method": {"structure": "The lowest form found of the neutral, a singlet, from starts that the learned potential OrbMol-v2 proposed. It was relaxed in ωB97X-D3(BJ), in PySCF.", "cross_section": "The binary-encounter-Bethe (BEB) model of Kim and Rudd (Phys. Rev. A 50, 3954), a formula with no fitted constant, on the binding and kinetic energies of Hartree–Fock orbitals from PySCF 2.15.1. Those are in def2-TZVP. The level with the largest share (96%) of the orbital that ωB97X-D3(BJ)'s ion lacks is moved to ωB97M-V's vertical ionisation energy, as is any that lies above that, and the others keep Hartree–Fock's energies, which are often too deep. The rates depend strongly on those levels, so they're rougher than the peak. It's the total over all the ions that a collision gives, but leaves out excitation followed by autoionisation. Orbitals of like energies are listed together. Atoms beyond Ne have that basis uncontracted, and SBKJC core potentials, after Huo and Kim (Chem. Phys. Lett. 319, 576). Ionisation from those cores is left out.", "on_G₀W₀'s_levels": "The same sum, on ωB97X-D3(BJ)'s orbitals in that basis, with their binding energies from PySCF's G₀W₀ (density-fitted, by analytic continuation), and with no level moved. Each estimates a band of the photoelectron spectrum, without spin–orbit coupling, though beyond about 20 eV a real band often breaks up into satellites. Levels that DFT puts deeper than 40 eV only keep DFT's energies, and are marked so. A level's make-up is Löwdin's, in the free atoms' orbitals.", "dipole_and_polarisability": "ωB97M-V without its VV10 term, in PySCF, with all electrons in x2c-TZVPPall and diffuse functions. The polarisability is the electronic part alone, from the dipole in small static fields."}, "checks_against_measurements": ["On 13 measured peak cross sections of main-group molecules (etchants, CO2 and halides of Si, Ga, Ge and Sn), BEB on Hartree–Fock's levels is off by a mean of 1.54 Å² (20.6%), and it misses the limits that were set beforehand (20% in values, 50% in their differences, and 85% of those with the right sign). Its mean signed error is -9.8%, and its largest is 3.71 Å². Its differences between related molecules are 38% off, and 10 of the 11 that are clearly not zero have the right sign. On those 13, BEB on G₀W₀'s levels is off by 22.7%, and misses the limits too. On 7 more (alcohols, oxides of nitrogen and C2H2), which are too few to judge, the two are off by 12.5% and 20.6%, or 16.1% and 19.5% with a rough value for SiMe4.", "The rates, and the cross sections away from the peak, aren't checked.", "On 240 measured photoelectron bands up to 20 eV, of 50 small closed-shell molecules with no metal (matched in order), G₀W₀ is off by a mean of 0.24 eV (1.6%) and at most 1.0 eV, which passes the limit of 3% that was set beforehand. On 58 measured first bands of closed shells, many with heavy atoms, G₀W₀ is off by a mean of 0.15 eV (1.3%) and at most 0.5 eV, which passes the limit of 3% that was set beforehand. Radicals' aren't checked.", "On 16 measured polarisabilities (of hydrides, halides, three metallocenes and OsO4), ωB97M-V is off by a mean of 0.31 Å³ (3.6%), which passes the limit of 6% that was set beforehand, as do its trends. It had no case like this one, so this counts as unchecked."], "vertical_ionisation_energy_eV": {"ωB97M-V": 8.78, "PBE0-D3(BJ)": 8.57, "r²SCAN-D4": 8.41, "B2GP-PLYP-D3(BJ)": 8.73, "CCSD(T)": 8.88}, "Hartree–Fock_orbitals_[binding_eV,kinetic_eV,electrons]": [[9.7, 28.2, 2, "moved to the ionisation energy"], [10.6, 25.9, 4], [12.9, 29.6, 2], [12.9, 33.4, 2], [14.5, 26.2, 8], [14.8, 24.7, 6], [15.1, 26.2, 2], [15.2, 21.6, 2], [16.4, 24.7, 2], [17.0, 20.3, 2], [21.2, 32.4, 2], [24.9, 33.3, 6], [25.4, 29.9, 2], [28.4, 33.8, 2], [305.0, 435.9, 12]], "BEB_cross_section_Å²": {"10 eV": 0.24, "12 eV": 1.01, "15 eV": 2.73, "20 eV": 7.74, "30 eV": 14.7, "50 eV": 20.2, "70 eV": 21.1, "100 eV": 20.3, "200 eV": 15.7, "500 eV": 9.05, "1000 eV": 5.44}, "its_peak": {"eV": 70, "Å²": 21.1}, "BEB_rate_coefficient_for_Maxwellian_electrons_m³_per_s": {"kT = 2 eV": {"value": 5.5e-16, "with_the_methods'_highest_and_lowest_ionisation_energies": [5.3e-16, 6.4e-16]}, "kT = 3 eV": {"value": 4.3e-15, "with_the_methods'_highest_and_lowest_ionisation_energies": [4.2e-15, 4.6e-15]}, "kT = 5 eV": {"value": 2.8e-14, "with_the_methods'_highest_and_lowest_ionisation_energies": [2.8e-14, 2.9e-14]}, "kT = 10 eV": {"value": 1.5e-13, "with_the_methods'_highest_and_lowest_ionisation_energies": [1.5e-13, 1.5e-13]}}, "on_G₀W₀'s_levels": {"G₀W₀_levels_[binding_eV,kinetic_eV,electrons,make-up]": [[9.2, 29.0, 2, "64% C 2p"], [10.0, 26.9, 4, "72% C 2p"], [12.1, 30.2, 2, "57% C 2p, 40% H 1s"], [12.1, 33.9, 2, "74% C 2p, 24% H 1s"], [13.7, 26.6, 10, "59% C 2p, 37% H 1s"], [14.0, 25.5, 6, "62% C 2p, 33% H 1s"], [14.3, 22.0, 2, "60% C 2p, 25% H 1s"], [15.2, 25.4, 2, "67% C 2p, 26% H 1s"], [15.6, 20.2, 2, "64% C 2p"], [18.9, 33.0, 2, "33% C 2s, 31% H 1s"], [21.7, 33.7, 4, "52% C 2s, 40% H 1s"], [22.2, 30.1, 2, "50% C 2s, 36% H 1s"], [22.2, 35.2, 2, "48% C 2s, 34% H 1s"], [24.5, 34.4, 2, "63% C 2s, 24% H 1s"], [279.1, 435.5, 12, "99% C 1s", "DFT's"]], "BEB_cross_section_Å²": {"10 eV": 0.146, "12 eV": 1.09, "15 eV": 3.55, "20 eV": 9.22, "30 eV": 16.9, "50 eV": 22.6, "70 eV": 23.4, "100 eV": 22.3, "200 eV": 17.1, "500 eV": 9.8, "1000 eV": 5.87}, "its_peak": {"eV": 68, "Å²": 23.4}, "BEB_rate_coefficient_for_Maxwellian_electrons_m³_per_s": {"kT = 2 eV": 6.3e-16, "kT = 3 eV": 5.1e-15, "kT = 5 eV": 3.3e-14, "kT = 10 eV": 1.7e-13}, "agreement": "Its first level, at 9.16 eV, is 4% above ωB97M-V's vertical ionisation energy without its spin–orbit shift. Its peak is 11% above that on Hartree–Fock's levels, and its rate at kT = 3 eV is 18% above theirs."}, "in_ωB97M-V": {"dipole_moment_D": 0.17, "mean_polarisability_Å³": 17.4}, "atoms_in_ωB97X-D3(BJ)_Å": "Sn 0.000 0.000 0.000; C 1.615 0.387 -1.345; H 1.612 1.441 -1.661; H 2.582 0.173 -0.866; H 1.530 -0.241 -2.245; C -1.856 0.373 -0.992; H -1.913 1.420 -1.327; H -2.704 0.182 -0.318; H -1.964 -0.276 -1.875; C 0.160 1.274 1.708; H 0.153 2.332 1.405; H 1.095 1.079 2.254; H -0.682 1.109 2.396; C -0.026 -2.981 -0.601; C 0.040 -2.056 0.618; C -1.094 -2.337 1.608; H -0.961 -2.831 -1.167; H 0.006 -4.045 -0.304; H 0.812 -2.807 -1.296; H 1.005 -2.213 1.130; H -1.083 -3.389 1.949; H -2.081 -2.157 1.147; H -1.027 -1.698 2.504", "run_times": ["ωB97X-D3(BJ) relaxations of a neutral species, with its vibrations, and its single points in four functionals and with spin–orbit coupling, and its ions at that structure, its Hartree–Fock orbitals and its dipole in small fields, in PySCF (23 atoms): 1,089 s on 8 vCPUs (AMD EPYC).", "ωB97X-D3(BJ) single points of a neutral and its cation, with the neutral's Hartree–Fock orbitals and G0W0 levels, in PySCF (23 atoms): 129 s on 8 vCPUs (Intel Xeon)."]}